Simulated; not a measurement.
{"formula": "InBr2", "space_group": "Pnna", "property": "band gap under pressure", "method": {"name": "r²SCAN+rVV10, from cells of slightly less and more volume with the shape and atoms relaxed, at 0 K", "program": "dft", "known_error": "In our tests of r²SCAN on nine mostly stiff crystals without moments, the gap's dE/d ln V was on average 1.0 eV from the measured one and its dE/dP 7 meV per GPa, though a soft crystal's error per GPa can be many times that."}, "notes": ["The remaining notes are on the crystal's structure and ground state.", "The gap of a halide in r²SCAN+rVV10 is typically 25 to 35% too narrow, by our tests."], "values": {"gap_slope_with_pressure_meV_per_GPa": -343, "gap_slope_with_log_volume_eV": 5.26, "least_direct_gap_slope_with_log_volume_eV": 5.26, "hydrostatic_bulk_modulus_GPa": 15.4}, "structure": {"cell": {"a": 7.909, "b": 10.144, "c": 10.335}, "sites": [["In", "4c", 0.25, 0, 0.1809], ["In", "4d", 0.6742, 0.25, 0.25], ["Br", "8e", 0.0031, 0.5498, 0.8218], ["Br", "8e", 0.1528, 0.6919, 0.4556]], "relaxed_in": "r²SCAN+rVV10", "starting_structure": "a calculated one from the Materials Project"}, "ground_state": {"method": "r²SCAN+rVV10", "program": "dft", "energy_above_hull_meV_per_atom": 29, "band_gap_eV": 2.26, "magnetic_order": "none"}, "notes_on_the_results": {"notes": ["With 2% less and more volume (steps of 0.02 in ln V), and the shape and atoms relaxed, the pressure changes by +0.33 and −0.28 GPa, which is a bulk modulus of 15.4 GPa. Each 1% of volume changes a by 0.21%, b by 0.45% and c by 0.33%.", "The r²SCAN+rVV10 gap changes by −106 meV when squeezed and by +104 meV when stretched, so dE/d ln V is 5.26 eV and dE/dP is −342.9 meV per GPa.", "The gap stays direct, so the least direct gap has nearly the same slope."]}, "run_times": {"this_property": ["r²SCAN+rVV10 relaxation in a fixed cell, 8 runs (24 atoms, 54 k-points): from 17 s (1 step) to 48 s (3 steps) on 16 vCPUs, summing to 3.9 min.", "r²SCAN+rVV10 single point with band energies, 3 runs (24 atoms, 3×3×3 k-mesh, bands at 19 k-points): 9 to 13 s each on 16 vCPUs (AMD EPYC), summing to 32 s.", "Together these used 70 vCPU-minutes."]}}